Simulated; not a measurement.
{"formula": "CaLaSb4", "space_group": "Cmmm", "property": "plasma frequency and Fermi velocity", "method": {"name": "r²SCAN+rVV10", "program": "The DFT code and BoltzTraP2 26.3.1", "known_error": "In our tests on 28 metals, its plasma frequencies missed the measured ones by 13% in the median and were mostly too high, most of all in the magnets Fe and FeSn, at 1.7 and 2.6 times the measured."}, "notes": ["BoltzTraP2 interpolated the bands from 1199 irreducible k-points. The sums over the Fermi surface are at 300 K, without spin–orbit coupling. The plasma frequency is Drude's, unscreened. All electrons are taken to have one mean free path λ, which isn't calculated. Correlations that make electrons heavier are left out."], "values": {"plasma_frequency_eV": 5.67, "rms_fermi_velocity_1e5_m_per_s": 11.9, "resistivity_times_mean_free_path_1e-16_ohm_m2": 19.2, "lowest_plasma_frequency_eV": 1.44, "highest_plasma_frequency_eV": 7.56, "resistivity_times_mean_free_path_along_best_axis_1e-16_ohm_m2": 11.5, "resistivity_times_mean_free_path_along_worst_axis_1e-16_ohm_m2": 170}, "structure": {"cell": {"a": 6.339, "b": 9.657, "c": 6.412}, "sites": [["Ca", "2a", 0, 0, 0], ["La", "2c", 0.5, 0, 0.5], ["Sb", "8m", 0.25, 0.25, 0.239]], "relaxed_in": "r²SCAN+rVV10", "starting_structure": "a calculated one from the Alexandria database"}, "ground_state": {"method": "r²SCAN+rVV10", "program": "dft", "energy_above_hull_meV_per_atom": 107, "magnetic_order": "none"}, "notes_on_the_results": {"notes": ["The plasma frequency is 7.56 eV along a, 6.11 along c and 1.44 along b, with a root mean square of 5.67. On their own k-mesh, these sums have 0.28 states per eV and atom at the Fermi level.", "The resistivity times λ is 11.5 × 10⁻¹⁶ Ω m² along a, 15.9 along c and 170 along b, with a harmonic mean of 19.2."]}, "run_times": {"this_property": ["r²SCAN+rVV10 single point with band energies (6 atoms, 216 k-points, bands at 76 k-points): 17 s on 4 vCPUs (AMD EPYC).", "r²SCAN+rVV10 single point with band energies, 6 runs (6 atoms, 216 k-points): from 9 s (bands at 320 k-points) to 18 s (bands at 1,199 k-points) on 16 vCPUs (AMD EPYC), summing to 80 s.", "BoltzTraP2, band interpolation and Boltzmann transport, 4 runs (6 atoms, 5 bands): from 9 s (76 irreducible k-points) to 15 s (1,199 irreducible k-points) on 4 vCPUs (AMD EPYC), summing to 46 s.", "Together these used 26 vCPU-minutes."]}}